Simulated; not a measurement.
{"formula": "Cs3NdTm2Se6", "space_group": "C2/m", "property": "refractive index and optical absorption", "method": {"name": "r²SCAN+rVV10 by independent particles, moved to HSE06's gap, without excitons, local fields, phonons or spin–orbit coupling", "program": "our DFT code", "known_error": "We have no test with 4f electrons held in the core, and in our tests on 54 other crystals with direct gaps over 1.2 eV, it missed the refractive index measured below the gap by 3% on average."}, "notes": ["The 4f electrons of Nd and Tm are held in the core, so every transition from or to them is missing, and the real crystal can absorb light below these onsets.", "The onsets share the error of HSE06's gap. In our tests on six semiconductors with 4f electrons in the core, HSE06's gap was narrower than the measured one, mostly an edge of absorption, by 0.35 eV on average and by up to 0.6.", "Coordinates of k are in the reciprocal axes of the conventional cell.", "The remaining notes are on the crystal's structure and ground state.", "Nd and Tm are calculated as trivalent, with their 4f electrons held in the core, so those moments and levels are left out. Their PAW files are pslibrary's, regenerated with an added f projector that was set by agreement with VASP.", "Tm's empty 4f level may really lie below the conduction band, and narrow the gap.", "The gap in r²SCAN+rVV10 is usually too narrow, unless a real 4f level lies inside it."], "values": {"refractive_index_at_long_wavelengths": 2.28, "electronic_permittivity": 5.22, "refractive_index_at_589_nm": 2.43, "refractive_index_at_589_nm_by_polarisation": {"perpendicular to the ab plane": 2.36, "along b": 2.46, "along a": 2.46}, "birefringence_at_long_wavelengths": 0.073, "birefringence_at_589_nm": 0.103, "abbe_number": 11, "onset_of_direct_absorption_at_1_per_μm_eV": 3.28, "onset_above_band_gap_eV": 0.71, "onset_of_direct_absorption_at_10_per_μm_eV": 3.38, "direct_absorption_at_589_nm_per_μm": 0, "efficiency_of_an_ideal_solar_cell_0.5_μm_thick_by_direct_absorption_percent": 2.0}, "structure": {"cell": {"a": 7.303, "b": 12.648, "c": 8.664, "beta": 106.33}, "sites": [["Cs", "2a", 0, 0, 0], ["Cs", "4g", 0, 0.3364, 0], ["Nd", "2d", 0, 0.5, 0.5], ["Tm", "4h", 0, 0.1669, 0.5], ["Se", "4i", 0.2168, 0, 0.6858], ["Se", "8j", 0.235, 0.3274, 0.6872]], "relaxed_in": "r²SCAN+rVV10", "starting_structure": "a calculated one from the Alexandria database"}, "ground_state": {"method": "r²SCAN+rVV10", "program": "our DFT code", "energy_above_hull_meV_per_atom": 6, "magnetic_order_without_4f_moments": "none"}, "notes_on_the_results": {"notes": ["Every transition is moved up by 0.52 eV, which makes the least direct gap 3.02 eV, as in HSE06. The band gap in HSE06 is 2.57 eV, and without phonons nothing is absorbed between the two.", "The transition across r²SCAN+rVV10's least direct gap, at a point near k = (0.48, 0.35, −0.49), is weak: its Kane energy 2|p|²/m is 0.02 eV, as a mean over polarisations. The first transition at that point whose mean Kane energy is 1 eV or more lies 0.36 eV higher.", "The polarisations' onsets lie close together: their spread, from where one reaches 1 per μm to where all do, is 0.01 eV.", "Up to 10 eV, the mean ε₂, smoothed by 0.1 eV, has peaks of 7.1 at 4.0 eV and 8.3 at 7.1 eV.", "Sunlight (AM1.5G) offers 5.4 mA/cm² above the band gap of 2.57 eV, of which a film 500 nm thick on a mirror, with no reflection at its front, absorbs 1.0 by direct transitions. With only the radiative loss of a perfect absorber with that gap, a film's efficiency would be 2.0%. With so indirect a gap a real film also absorbs with a phonon's help, as silicon does, and could be far more efficient."]}, "run_times": {"this_property": ["Our DFT code, HSE06 single point with band energies (12 atoms, 30 k-points, bands at 5 k-points): 4.4 min on 16 vCPUs (Intel Xeon).", "Our DFT code, r²SCAN+rVV10 single point with independent-particle optics (12 atoms, 48 k-points, 160 bands, k·p interpolation between the k-points): 3.2 min on 4 vCPUs (Intel Xeon).", "Our DFT code, r²SCAN+rVV10 single point with independent-particle optics (12 atoms, 48 k-points, 1 k-point for the optics, 43 empty bands): 75 s on 4 vCPUs (Intel Xeon).", "Together these used 88 vCPU-minutes."]}}